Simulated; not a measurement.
{"formula": "Tl2HfI2Br4", "space_group": "C2/m", "property": "electric field gradients and quadrupole couplings", "method": {"name": "r²SCAN+rVV10", "program": "dft", "known_error": "In our tests on 74 crystals, 83 quadrupole couplings of various elements lay typically 10% from the measured ones, and within 25% four times in five, though small ones can be far off."}, "notes": ["The gradients are for atoms at rest. Vzz is the tensor's principal value of largest size. A coupling is the size of eQVzz/h, for the isotope's tabulated quadrupole moment Q (Stone, IAEA, INDC(NDS)-0833, 2021).", "Spin–orbit coupling is left out, which can move the gradients at and beside Tl, Hf and I. In our tests it moved some heavy elements' by next to nothing, and Bi's in Bi₂Se₃ by over half.", "We haven't compared a gradient at Tl with measurement, so the known error doesn't cover it.", "The remaining notes are on the crystal's structure and ground state.", "The gap of a halide in r²SCAN+rVV10 is typically 25 to 35% too narrow, by our tests.", "With spin–orbit coupling a gap in r²SCAN+rVV10 is usually too narrow, so it needn't be nearer the real one than the gap without."], "caution": "Some of these results are doubtful; see the notes after them.", "structure": {"cell": {"a": 13.527, "b": 7.357, "c": 7.436, "beta": 123.75}, "sites": [["Tl", "4i", 0.2469, 0, 0.7918], ["Hf", "2a", 0, 0, 0], ["I", "4i", 0.25, 0, 0.3213], ["Br", "8j", 0.0311, 0.2478, 0.7875]], "relaxed_in": "r²SCAN+rVV10", "starting_structure": "a calculated one from the Alexandria database"}, "values": {"sites": {"Tl": {"Vzz_1e21_V_per_m2": 3.29, "asymmetry": 0.81}, "Hf": {"Vzz_1e21_V_per_m2": 11.8, "asymmetry": 0.14, "isotope": "177Hf", "quadrupole_coupling_size_MHz": 964, "highest_NQR_line_MHz": 206}, "I": {"Vzz_1e21_V_per_m2": 16.6, "asymmetry": 0.08, "isotope": "127I", "quadrupole_coupling_size_MHz": 276, "highest_NQR_line_MHz": 82.8}, "Br": {"Vzz_1e21_V_per_m2": 10.1, "asymmetry": 0.26, "Vzz_axis": "towards a neighbouring Hf", "isotope": "79Br", "quadrupole_coupling_size_MHz": 75.4, "highest_NQR_line_MHz": 38.1}}}, "ground_state": {"method": "r²SCAN+rVV10", "program": "dft", "energy_above_hull_meV_per_atom": 9, "magnetic_order": "none"}, "notes_on_the_results": {"notes": ["By Löwdin's projections, Br's p orbital along the axis of Vzz holds 1.72 electrons, and the two across it 1.81 each on average. These counts move charge from anions to cations, so they compare only between sites with like neighbours, and to about 0.03 electron. In our tests an imbalance of under 0.2 electron followed the gradient poorly.", "Where the asymmetry is near 1, Vzz's sign and axis say little."]}, "run_times": {"this_property": ["r²SCAN+rVV10 single point with electric field gradients (9 atoms, 5×5×5 k-mesh): 43 s on 4 vCPUs (Intel Xeon).", "r²SCAN+rVV10 single point (9 atoms, 5×5×5 k-mesh): 50 s on 4 vCPUs (Intel Xeon).", "Together these used 6.2 vCPU-minutes."]}}